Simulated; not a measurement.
{"formula": "Ag2VI3O11", "space_group": "Pbca", "property": "a calculation that gave no result", "of": "relaxed structure and ground state", "method": {"name": "rev-vdW-DF2", "program": "VASP 6.6.1", "in_general": "The crystal is relaxed with density functional theory in VASP, a plane-wave PAW code, using rev-vdW-DF2, a nonlocal van der Waals functional, with spin. DFT starts from a learned potential's guess (PET-MAD or PET-OMat) where that lies near the starting structure, and from the starting structure too where the guess goes far. A few collinear magnetic orders are tried wherever a moment survives, and the relaxation keeps the starting symmetry unless such an order lowers it. All this is at 0 K, for perfectly ordered crystals, without zero-point energy, spin–orbit coupling or a Hubbard U. VASP gives the energies, forces and stresses, and our own optimiser moves the atoms and the cell, with the stress corrected for the finite cutoff."}, "notes": ["Its times may leave out other runs that it had begun."], "structure": {"relaxed_in": null, "starting_structure": "a measured one from the Crystallography Open Database", "before_relaxation": {"space_group": "Pbca", "cell": {"a": 7.172, "b": 35.245, "c": 7.776}, "sites": [["Ag", "8c", 0.0529, 0.0834, 0.2249], ["Ag", "8c", 0.0536, 0.2385, 0.7829], ["V", "8c", 0.0485, 0.5805, 0.7778], ["I", "8c", 0.1777, 0.6847, 0.0531], ["I", "8c", 0.1871, 0.6484, 0.5332], ["I", "8c", 0.2482, 0.0076, 0.0165], ["O", "8c", 0.0179, 0.1196, 0.8801], ["O", "8c", 0.0458, 0.6867, 0.4612], ["O", "8c", 0.0545, 0.5301, 0.9022], ["O", "8c", 0.0561, 0.0369, 0.9447], ["O", "8c", 0.0747, 0.1869, 0.4173], ["O", "8c", 0.0835, 0.6055, 0.947], ["O", "8c", 0.1813, 0.6896, 0.8229], ["O", "8c", 0.202, 0.6213, 0.3351], ["O", "8c", 0.2211, 0.5312, 0.2225], ["O", "8c", 0.2207, 0.7336, 0.1053], ["O", "8c", 0.2348, 0.0738, 0.6925]]}}, "notes_on_the_results": {"notes": ["It was stopped before it finished."]}, "run_times": {"this_calculation": ["The learned potential PET-OMat, first guess at the structure, which DFT may not use (136 atoms): 37 s on 4 vCPUs (AMD EPYC).", "VASP, rev-vdW-DF2 single point, 2 runs (136 atoms, 9 k-points, spin-polarised, light settings): 77 to 95 min each on 32 vCPUs.", "The learned potential PET-OMat, finite-difference Hessian to precondition DFT's relaxation, 2 runs (136 atoms): 29 to 52 s each on 4 vCPUs.", "VASP, rev-vdW-DF2 relaxation, unfinished, 2 runs (136 atoms): 10 h (12 k-points) and 10 h (4 k-points) on 32 vCPUs (AMD EPYC).", "Together these used 732 vCPU-hours."]}}